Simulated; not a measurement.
{"formula": "Co2Si", "space_group": "Pbcm", "property": "magnetic moments under pressure", "method": {"name": "r²SCAN, from cells of slightly less and more volume with the shape and atoms relaxed, at 0 K", "program": "dft", "known_error": "In our tests of r²SCAN on three strongly magnetic metals, the net moment's fall with pressure was within 12% of the measured one in two of them, but three times too small in YFe₂, and in 29 crystals whose d ln m/d ln V was 1 or more, another meta-GGA found no magnetic order in half, and typically differed by a factor of two in the rest."}, "notes": ["The remaining notes are on the crystal's structure and ground state.", "r²SCAN puts the magnetic metals Cr, Fe and Co too low in energy beside many of their compounds, so one that has been made can seem unstable, most of all where that element is among its competing phases.", "r²SCAN can give a metal moments that are too large, or that the real one lacks, and can choose the wrong order."], "caution": "Some of these results are doubtful; see the notes after them.", "values": {"log_moment_slope_with_log_volume": 1.38, "hydrostatic_bulk_modulus_GPa": 201}, "structure": {"cell": {"a": 4.224, "b": 6.617, "c": 4.674}, "sites": [["Co", "4c", 0.1842, 0.25, 0], ["Co", "4d", 0.3343, 0.6003, 0.25], ["Si", "4d", 0.1878, 0.9401, 0.25]], "relaxed_in": "r²SCAN", "starting_structure": "a calculated one from the Alexandria database"}, "ground_state": {"method": "r²SCAN", "program": "dft", "energy_above_hull_meV_per_atom": 73, "magnetic_order": "antiferromagnetic"}, "notes_on_the_results": {"notes": ["With 2% less and more volume (steps of 0.02 in ln V), and the shape and atoms relaxed, in the same magnetic order, the pressure changes by +4.18 and −3.84 GPa, which is a bulk modulus of 201 GPa. Each 1% of volume changes a by 0.40%, b by 0.30% and c by 0.29%.", "The integral of the spin density's size, which is 0.90 μB per atom, changes by −2.85% when squeezed and by +2.68% when stretched, so d ln m/d ln V is 1.38.", "Its elastic constants didn't settle whether the structure is mechanically stable, and these results are for it with its symmetry kept.", "The remaining notes are on the crystal's structure and ground state.", "The crystal's relaxation began in space group P6_3/mmc with 6 atoms in the primitive cell, and didn't keep that symmetry.", "Another structure of this formula, a measured one (COD 9009209) in space group Pnma, lies 69 meV per atom below the crystal.", "Against the structure on which the magnetic orders were first compared, the lowest one's relaxation strains the crystal by up to 5.3% and shifts atoms by up to 0.36 Å."]}, "run_times": {"this_property": ["r²SCAN relaxation in a fixed cell, 6 runs (24 atoms, 360 k-points, spin-polarised): from 36 s (1 step) to 72 s (4 steps) on 16 vCPUs (AMD EPYC), summing to 5.4 min."]}}